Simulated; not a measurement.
{"formula": "Ca2YPd2", "space_group": "P4/mbm", "property": "optical response and colour of a metal", "method": {"name": "r²SCAN", "program": "dft", "known_error": "In our tests on 21 metals, its reflectance near 633 nm missed the measured one by 4 percentage points in the median, but by 19 to 28 in copper, TiN and AuAl₂, and in an earlier test by 38 in VN."}, "notes": ["The spectrum is that of independent particles, without local fields or spin–orbit coupling. The free electrons' damping isn't calculated, but taken as 0.1 eV. The transitions between bands are smeared by 0.1 eV, and their lifetimes, which would smooth peaks and dips, are left out.", "A reflectance is a flat surface's at normal incidence, and the colour is that of its mirror reflection in daylight. They and ε are means over polarisations. The film is free-standing and has that mean ε, and the sunlight is AM1.5G. The sphere is far smaller than the wavelength, and a value for a range is a mean over photon energy.", "The lowest plasmon is taken as the first energy at which ε₁ rises through zero with an ε₂ under 2, or under 5 if that zero is sharp. The strongest peak of energy loss can lie far higher. Over 8 eV ε₁ often grazes zero, so the plasmon can be many eV wide, and another zero could have counted. Its energy hasn't been tested against measurement."], "values": {"unscreened_plasma_energy_of_free_electrons_eV": 2.8, "least_unscreened_plasma_energy_over_polarisations_eV": 2.58, "polarisation_of_plasmon_and_onset": "along c", "lowest_plasmon_eV": 9.76, "interband_onset_eV": null, "reflectance_percent": {"450 nm": 44, "550 nm": 49, "633 nm": 56, "650 nm": 56}, "permittivity_at_633_nm": {"ε1": -4.3, "ε2": 15}, "interband_ε2": {"0.5 eV": 61, "0.75 eV": 33, "1 eV": 34, "1.25 eV": 29, "1.5 eV": 19, "2 eV": 14, "3 eV": 9.1, "5 eV": 4.2}, "plasmonic_quality_−ε1/ε2_at_633_nm": 0.28, "colour_CIELAB": {"L*": 76, "a*": 4, "b*": 6, "C*": 7}, "sunlight_absorbed_by_an_opaque_piece_percent": 43, "daylight_through_a_10_nm_film_percent": 36, "width_of_hyperbolic_range_eV": 0.0, "absorption_of_a_small_sphere_in_water_um2_per_um3": {"400 to 700 nm": 25, "700 to 1350 nm": 6.4}, "mean_interband_ε2_from_800_to_2500_nm": 33}, "structure": {"cell": {"a": 7.491, "c": 4.426}, "sites": [["Ca", "4g", 0.1642, 0.6642, 0], ["Y", "2b", 0, 0, 0.5], ["Pd", "4h", 0.3685, 0.8685, 0.5]], "relaxed_in": "r²SCAN", "starting_structure": "a calculated one from the Open Quantum Materials Database"}, "ground_state": {"method": "r²SCAN", "program": "dft", "energy_above_hull_meV_per_atom": 83, "magnetic_order": "none"}, "notes_on_the_results": {"notes": ["The free electrons' plasma energy is 2.80 eV (2.6 across c and 3.2 along c). The plasmon is given for light polarised along c, where the crystal conducts best. That polarisation's ε₁ first rises through zero at 2.71 eV, but with an ε₂ of 7.6 that is too damped to count as a plasmon. The lowest zero that is sharp, or has little loss, is the plasmon at 9.76 eV.", "For light polarised along c, the ε₂ of the transitions between bands is already over 1 at 0.3 eV, the lowest energy that is looked at, so no onset is given. A clear window, in which it stays under 1 just above the plasmon, is looked for only where the plasmon lies under 5 eV.", "The absorption of a small sphere of it in water has no strong, clear peak between 0.5 and 5 eV, but rises to 119 μm² per μm³ by 5 eV. The sphere's plasmon needs ε₁ near −3.5 and a small ε₂.", "From 0.66 eV to 1.10 eV, ε₁ is negative for one polarisation and positive for another, and that is the widest of several such stretches. But to count as hyperbolic it has to be larger in size than ε₂ in both, and no such range is 0.05 eV wide. Within that stretch it comes nearest at 0.88 eV, where ε is 9.3 + 37i across c and −17 + 27i along c."]}, "run_times": {"this_property": ["r²SCAN single point with independent-particle optics (10 atoms, 224 k-points, 112-point k-mesh for the optics, 188 bands, k·p interpolation between the k-points): 2.6 min on 4 vCPUs (Intel Xeon)."]}}